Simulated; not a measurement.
{"formula": "YSeF", "space_group": "P-6m2", "property": "spin–orbit splittings at the band edges", "method": {"name": "r²SCAN with spin–orbit coupling", "program": "dft", "known_error": "In our tests on 11 semiconductors with no atom heavier than tellurium, r²SCAN's split-off energies were typically 5% under the measured ones (in Carrier and Wei, arXiv:cond-mat/0403409), while its gaps are usually too narrow, and its spin splittings have had only one test against measurement (Sakano et al., arXiv:1205.3005)."}, "notes": ["The bands, and so the gap, were made self-consistent with spin–orbit coupling, with no atom moved.", "The remaining notes are on the crystal's structure and ground state.", "The gap in r²SCAN is typically 20 to 30% too narrow, by our tests."], "caution": "The crystal's structure or ground state is in some doubt; see the notes after the results.", "structure": {"cell": {"a": 3.974, "c": 4.008}, "sites": [["Y", "1a", 0, 0, 0], ["Se", "1d", "1/3", "2/3", 0.5], ["F", "1e", "2/3", "1/3", 0]], "relaxed_in": "r²SCAN", "starting_structure": "a calculated one from the Alexandria database"}, "values": {"r²SCAN_gap_without_the_coupling_eV": 1.88, "r²SCAN_gap_with_the_coupling_eV": 1.75, "valence_top_at": "Γ", "conduction_bottom_at": "Γ", "valence_split_off_energy_eV": 0.4, "valence_spin_splitting_meV": 0, "valence_spin_splitting_coefficient_α_eV_Å": "under 0.05", "conduction_spin_splitting_meV": 0, "conduction_spin_splitting_coefficient_α_eV_Å": "under 0.05"}, "ground_state": {"method": "r²SCAN", "program": "dft", "energy_above_hull_meV_per_atom": 25, "magnetic_order": "none"}, "notes_on_the_results": {"notes": ["Without the coupling, the valence edge at Γ has three levels within 214 meV. With it, the second pair of levels there lies 111 meV lower than the first, and the third 500 meV lower. That fits one threefold level which the crystal field has split, with a split-off energy of 402 meV, though the levels' orbitals weren't examined.", "Without the coupling, the conduction edge isn't a threefold level that lies clear of the other bands, so it gets no split-off energy.", "Spins at the valence edge: the band's two branches lie within 1 meV of each other. Near Γ they have no splitting that is linear in k, or one with a coefficient under 0.05 eV Å. The fit gives about 0.011, which is too small to be resolved here.", "Spins at the conduction edge: the band's two branches lie within 1 meV of each other. Near Γ they have no splitting that is linear in k, or one with a coefficient under 0.05 eV Å.", "The remaining notes are on the crystal's structure and ground state.", "Another structure of this formula, one from the Materials Project in space group P2_1/m, lies 12 meV per atom below the crystal."]}, "run_times": {"this_property": ["r²SCAN+SOC single point with band energies (3 atoms, 6×6×6 k-mesh, with a search for the band edges over many further k-points): 13 s on 4 vCPUs (Intel Xeon)."]}}